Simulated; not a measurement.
{"series": "The Σ13 (510)[001] symmetric tilt boundary in fcc crystals", "what_changes": "the crystal", "about": "These values are gathered from the members' own records, and the series may have further members that aren't given here. A pair of members is compared in the methods that have both. The methods disagree on it if two put it in opposite orders, each by more than any stated margin, and it's otherwise too close to tell if one is within that margin. Signs are counted likewise. A percentage is null where the mean size is within the margin. Agreement between methods doesn't show that they're right.", "quantities": [{"quantity": "the boundary's energy, in J/m²", "methods_and_checks": [{"for": ["Ag", "Al", "Au", "Cu", "Ir", "Rh"], "about": "DFT at 0 K in the DFT code, on the lowest form that a search with potentials found, but for any that was set aside. r²SCAN relaxed it, and PBEsol and RPBE are single points, scaled to their own bulk volumes. The parted faces keep the boundary's repeat, with no larger reconstruction, and may keep part of the boundary. This sort missed its lab check, of clean boundaries in metals. The median of three of our higher-energy boundaries stood for a polycrystal. The energies were measured hot, and ours are at 0 K. Works of separation are unchecked."}, {"for": ["Co", "Ni", "Pd", "Pt"], "about": "DFT at 0 K in the DFT code, on the lowest form that a search with potentials found, but for any that was set aside. The parted faces keep the boundary's repeat, with no larger reconstruction, and may keep part of the boundary. This sort missed its lab check, of clean boundaries in metals. The median of three of our higher-energy boundaries stood for a polycrystal. The energies were measured hot, and ours are at 0 K. Works of separation are unchecked."}], "members": [{"member": "Ag", "r²SCAN": 0.545, "PBEsol": 0.65, "RPBE": 0.434}, {"member": "Al", "note": "With all its atoms free, the cleaved cell's thin grains or its second boundary changed, and r²SCAN's work of separation was 1.64 J/m². So the half of it around that boundary was held, which can leave the work a few per cent high.", "r²SCAN": 0.67, "PBEsol": 0.566, "RPBE": 0.501}, {"member": "Au", "r²SCAN": 0.407, "PBEsol": 0.548, "RPBE": 0.342}, {"member": "Co"}, {"member": "Cu", "r²SCAN": 0.942, "PBEsol": 0.985, "RPBE": 0.77}, {"member": "Ir", "r²SCAN": 1.893, "PBEsol": 2.06, "RPBE": 1.73}, {"member": "Ni"}, {"member": "Pd"}, {"member": "Pt"}, {"member": "Rh", "r²SCAN": 1.587, "PBEsol": 1.761, "RPBE": 1.43}]}, {"quantity": "the work of separation, in J/m²", "methods_and_checks": [{"for": ["Ag", "Al", "Au", "Cu", "Ir", "Rh"], "about": "DFT at 0 K in the DFT code, on the lowest form that a search with potentials found, but for any that was set aside. r²SCAN relaxed it, and PBEsol and RPBE are single points, scaled to their own bulk volumes. The parted faces keep the boundary's repeat, with no larger reconstruction, and may keep part of the boundary. This sort missed its lab check, of clean boundaries in metals. The median of three of our higher-energy boundaries stood for a polycrystal. The energies were measured hot, and ours are at 0 K. Works of separation are unchecked."}, {"for": ["Co", "Ni", "Pd", "Pt"], "about": "DFT at 0 K in the DFT code, on the lowest form that a search with potentials found, but for any that was set aside. The parted faces keep the boundary's repeat, with no larger reconstruction, and may keep part of the boundary. This sort missed its lab check, of clean boundaries in metals. The median of three of our higher-energy boundaries stood for a polycrystal. The energies were measured hot, and ours are at 0 K. Works of separation are unchecked."}], "members": [{"member": "Ag", "r²SCAN": 1.6, "PBEsol": 1.73, "RPBE": 0.9}, {"member": "Al", "note": "With all its atoms free, the cleaved cell's thin grains or its second boundary changed, and r²SCAN's work of separation was 1.64 J/m². So the half of it around that boundary was held, which can leave the work a few per cent high.", "r²SCAN": 1.64, "PBEsol": 1.78, "RPBE": 1.35}, {"member": "Au", "r²SCAN": 1.76, "PBEsol": 1.93, "RPBE": 1.02}, {"member": "Co"}, {"member": "Cu", "r²SCAN": 2.78, "PBEsol": 2.92, "RPBE": 1.92}, {"member": "Ir", "r²SCAN": 4.68, "PBEsol": 4.89, "RPBE": 3.78}, {"member": "Ni"}, {"member": "Pd"}, {"member": "Pt"}, {"member": "Rh", "r²SCAN": 3.97, "PBEsol": 4.23, "RPBE": 3.08}]}, {"quantity": "the excess volume, in Å³/Å²", "methods_and_checks": [{"for": ["Ag", "Al", "Au", "Cu", "Ir", "Rh"], "about": "DFT at 0 K in the DFT code, on the lowest form that a search with potentials found, but for any that was set aside. r²SCAN relaxed it, and PBEsol and RPBE are single points, scaled to their own bulk volumes. The parted faces keep the boundary's repeat, with no larger reconstruction, and may keep part of the boundary. This sort missed its lab check, of clean boundaries in metals. The median of three of our higher-energy boundaries stood for a polycrystal. The energies were measured hot, and ours are at 0 K. Works of separation are unchecked."}, {"for": ["Co", "Ni", "Pd", "Pt"], "about": "DFT at 0 K in the DFT code, on the lowest form that a search with potentials found, but for any that was set aside. The parted faces keep the boundary's repeat, with no larger reconstruction, and may keep part of the boundary. This sort missed its lab check, of clean boundaries in metals. The median of three of our higher-energy boundaries stood for a polycrystal. The energies were measured hot, and ours are at 0 K. Works of separation are unchecked."}], "members": [{"member": "Ag", "r²SCAN": 0.3}, {"member": "Al", "note": "With all its atoms free, the cleaved cell's thin grains or its second boundary changed, and r²SCAN's work of separation was 1.64 J/m². So the half of it around that boundary was held, which can leave the work a few per cent high.", "r²SCAN": 0.38}, {"member": "Au", "r²SCAN": 0.32}, {"member": "Co"}, {"member": "Cu", "r²SCAN": 0.22}, {"member": "Ir", "r²SCAN": 0.39}, {"member": "Ni"}, {"member": "Pd"}, {"member": "Pt"}, {"member": "Rh", "r²SCAN": 0.33}]}]}